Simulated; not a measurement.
{"formula": "Fe2CoAl8", "space_group": "C2/m", "property": "electric field gradients and quadrupole couplings", "method": {"name": "r²SCAN", "program": "dft", "known_error": "In our tests on 74 crystals, none a known magnet or with a U, 83 quadrupole couplings lay typically 10% from the measured ones, but small ones can be far off, and in four salts with nearly degenerate d orbitals Fe's Mössbauer splittings were mostly 1.6 to 3 times too large."}, "notes": ["The gradients are for atoms at rest. Vzz is the tensor's principal value of largest size. A coupling is the size of eQVzz/h, for the isotope's tabulated quadrupole moment Q (Stone, IAEA, INDC(NDS)-0833, 2021). A site's number counts its element's sites in the structure's order.", "The gradients are those of the magnetic state, whose order, uneven filling of the orbitals or slight distortion can give a site a gradient or an asymmetry that the structure's symmetry forbids. Where it makes a site's atoms differ, the largest is given. An NQR line leaves out the hyperfine field of that order, which would split it.", "The remaining notes are on the crystal's structure and ground state.", "r²SCAN puts the magnetic metals Cr, Fe and Co too low in energy beside many of their compounds, so one that has been made can seem unstable, most of all where that element is among its competing phases.", "r²SCAN can give a metal moments that are too large, or that the real one lacks, and can choose the wrong order."], "caution": "Some of these results are doubtful; see the notes after them.", "values": {"sites": {"Fe": {"Vzz_1e21_V_per_m2": 3.78, "asymmetry": 0.44}, "Co": {"Vzz_1e21_V_per_m2": 4.94, "asymmetry": 0.55, "isotope": "59Co", "quadrupole_coupling_size_MHz": 50.2, "highest_NQR_line_MHz": 10.4}, "Al1": {"Vzz_1e21_V_per_m2": -3.57, "asymmetry": 0.31, "Vzz_axis": "towards a neighbouring Co", "isotope": "27Al", "quadrupole_coupling_size_MHz": 12.7, "highest_NQR_line_MHz": 3.73}, "Al2": {"Vzz_1e21_V_per_m2": 2.73, "asymmetry": 0.61, "Vzz_axis": "towards a neighbouring Al", "isotope": "27Al", "quadrupole_coupling_size_MHz": 9.68, "highest_NQR_line_MHz": 2.73}, "Al3": {"Vzz_1e21_V_per_m2": 2.93, "asymmetry": 0.06, "Vzz_axis": "towards a neighbouring Al", "isotope": "27Al", "quadrupole_coupling_size_MHz": 10.4, "highest_NQR_line_MHz": 3.11}, "Al4": {"Vzz_1e21_V_per_m2": 4.13, "asymmetry": 0.24, "Vzz_axis": "at 79° to its shortest bond (to Co)", "isotope": "27Al", "quadrupole_coupling_size_MHz": 14.6, "highest_NQR_line_MHz": 4.34}}}, "structure": {"cell": {"a": 16.324, "b": 4.071, "c": 4.935, "beta": 106.57}, "sites": [["Fe", "4i", 0.3078, 0, 0.2054], ["Co", "2a", 0, 0, 0], ["Al", "4i", 0.0865, 0, 0.4756], ["Al", "4i", 0.1517, 0, 0.0218], ["Al", "4i", 0.2624, 0, 0.6711], ["Al", "4i", 0.4559, 0, 0.1814]], "relaxed_in": "r²SCAN", "starting_structure": "a calculated one from the Alexandria database"}, "ground_state": {"method": "r²SCAN", "program": "dft", "energy_above_hull_meV_per_atom": 102, "magnetic_order": "antiferromagnetic"}, "notes_on_the_results": {"notes": ["By Löwdin's projections, Al1's p orbital along the axis of Vzz holds 0.80 electrons, and the two across it 0.65 each on average; Al3's p orbital along the axis of Vzz holds 0.65 electrons, and the two across it 0.80 each on average; Al4's p orbital along the axis of Vzz holds 0.60 electrons, and the two across it 0.79 each on average. These counts move charge from anions to cations, so they compare only between sites with like neighbours, and to about 0.03 electron. In our tests an imbalance of under 0.2 electron followed the gradient poorly.", "At Fe and Co, a coarser mesh of k-points may change the gradient by up to a quarter, or by 0.04 × 10²¹ V/m² where it is small.", "The remaining notes are on the crystal's structure and ground state.", "In its magnetic order, a distortion strains the crystal by up to 0.5% and shifts atoms by up to 0.03 Å, which is averaged out in the structure that is given."]}, "run_times": {"this_property": ["r²SCAN single point with electric field gradients, 2 runs (22 atoms, spin-polarised): 1.8 min (320 k-points) and 2.6 min (700 k-points) on 16 vCPUs (AMD EPYC).", "r²SCAN single point (22 atoms, 320 k-points, spin-polarised): 1.8 min on 16 vCPUs (AMD EPYC).", "Together these used 99 vCPU-minutes."]}}